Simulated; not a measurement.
{"formula": "Rb2U2PuTe6", "space_group": "C2/m", "property": "band gap", "method": {"name": "HSE06, without phonons or spin–orbit coupling", "program": "dft", "known_error": "In our tests HSE06 gave no result for about one crystal in 500."}, "notes": ["The remaining notes are on the crystal's structure and ground state.", "A partly filled 5f shell has several states in r²SCAN, and a calculation can end in one that is up to 0.1 eV per atom above the lowest, with another gap and another ranking of the magnetic orders.", "The ground state's moments on uranium and plutonium are the spins alone, without the orbital moments that spin–orbit coupling brings. The real moments on uranium and plutonium, and their order, may be quite different, or they may vanish.", "r²SCAN+rVV10 can choose the wrong magnetic order, or give one to a crystal that really has none."], "caution": "The crystal's structure or ground state is in some doubt; see the notes after the results.", "values": {"band_gap_eV": null}, "structure": {"cell": {"a": 7.878, "b": 13.459, "c": 8.931, "beta": 106.79}, "sites": [["Rb", "4g", 0, 0.1655, 0], ["U", "4h", 0, 0.3326, 0.5], ["Pu", "2c", 0, 0, 0.5], ["Te", "4i", 0.2731, 0, 0.2988], ["Te", "8j", 0.2353, 0.1677, 0.7036]], "relaxed_in": "r²SCAN+rVV10", "starting_structure": "a calculated one from the Alexandria database"}, "ground_state": {"method": "r²SCAN+rVV10", "program": "dft", "energy_above_hull_meV_per_atom": 26, "band_gap_eV": 0.12, "band_gap_with_spin_orbit_eV": 0.1, "magnetic_order": "antiferromagnetic"}, "notes_on_the_results": {"notes": ["HSE06 gave no result. The electrons did not reach self-consistency.", "The remaining notes are on the crystal's structure and ground state.", "Relaxing the crystal in its magnetic order failed or led to another order, so its structure is not its own minimum.", "The ground state's band edges weren't searched for again with spin–orbit coupling, so its gap with that may be too wide.", "In r²SCAN+rVV10, a gap as narrow as this crystal's is often half the real one, or less."]}, "run_times": {"this_property": ["HSE06 single point with band energies, with its SCF unconverged, 4 runs (22 atoms, 9 k-points, bands at 7 k-points, spin-polarised): 3.7 to 17 min each on 32 vCPUs (Intel Xeon), summing to 31 min.", "PBEsol+U single point, with its SCF unconverged (22 atoms, 4 k-points, spin-polarised): 2.7 min on 16 vCPUs (AMD EPYC).", "PBEsol+U single point, 3 runs (22 atoms, 4 k-points, spin-polarised): 52 s to 17 min each on 4 vCPUs (Intel Xeon), summing to 34 min.", "PBEsol+U search for the lowest filling of the orbitals (22 atoms, 4 k-points, spin-polarised, light settings): 13 min on 16 vCPUs (Intel Xeon).", "Together these used 23 vCPU-hours."]}}